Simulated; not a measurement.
{"material": "amorphous SiO₂/largely crystalline HfO₂ with an oxide layer of 50% Be and 50% Ra", "family": "dipole layers between amorphous silica and largely crystalline hafnia", "design": {"dopant": "Ra", "codopant": "Be", "share": 50}, "added_cations_1e14_per_cm2": {"Be": 3.63, "Ra": 3.63}, "method": "Learned potentials made this structure. NEP89 quenched the two films, and PET-MAD relaxed them, and then, with every mass set to 25 u, melted the middle of the stack at 5000 K, held it at 3200 K for 4.5 ps, cooled it to 1400 K in 9 ps and then to 100 K, and relaxed it. r²SCAN at 500 eV (PAW, Γ point, dipole correction) then relaxed it for up to 12 steps, towards 0.12 eV/Å. Atoms tagged 0 stayed where the potentials put them, and those tagged 2 moved as one body. The undoped stacks' and crystalline oxides' values were calculated beforehand in the DFT code, with the same PAW files. A threshold shift is the vacuum step of a blank, which is the same stack with a layer of HfO₂, less this stack's.", "check_against_measurements": "This method missed its check: for six elements, differences between mean shifts were 0.32 V off, where 0.25 was allowed and predicting no change gives 0.44. That supports a large change's direction, and not its size. The other quantities are unchecked. No measured shift was compared for Be. No measured shift was compared for Ra.", "limits": "There is no silicon channel, gate metal or fixed charge, and the layer was put at the interface by hand. The potentials have no explicit long-range electrostatics. PET-MAD's energies favour large dipoles more than r²SCAN's do, so it probably exaggerates differences between layers. The slab's free faces can set its gap. The melt's height is fixed by an assumed volume for each oxide, which the added thickness mostly repeats.", "note": "This is one small glass. Its step scatters from glass to glass by 0.6 to 1.2 V, depending on the layer, so only the mean of many is a prediction. A state's shares are as the DFT code divides it among the atoms, and another division would give other shares.", "zero_of_the_shifts": "The blank only adds HfO₂ to HfO₂, which should shift nothing, yet its vacuum step lies 0.26 ± 0.05 V from that of the stack with no layer, for an unknown cause. So the zero of these shifts is unsure by about that much, and those from the blank were mostly more negative than the measured ones.", "threshold_shift_of_all_cells_V": {"mean": -0.628, "standard_error": 0.077, "cells": 128, "mean_from_the_stack_with_no_layer": -0.363}, "r2SCAN": {"vacuum_step_hafnia_less_silica_eV": -1.467, "slab_gap_eV": 4.193, "highest_filled_state_shares": {"Si": 0.0, "O": 0.94, "Hf": 0.04, "Be": 0.01, "Ra": 0.02}, "lowest_empty_state_shares": {"Si": 0.0, "O": 0.39, "Hf": 0.61, "Be": 0.0, "Ra": 0.0}, "threshold_shift_V": -0.399, "largest_force_left_eV_per_angstrom": 0.078, "dopants": {"Be": {"effective_coordination_number": 3.21, "oxygen_bond_angstrom": 1.586, "share_of_its_oxygens_on_Si": 0.69, "share_of_its_oxygens_on_Hf": 0.31}, "Ra": {"effective_coordination_number": 7.2, "oxygen_bond_angstrom": 2.896, "share_of_its_oxygens_on_Si": 0.56, "share_of_its_oxygens_on_Hf": 0.52}}, "Si_O_Si_bridges": 42, "oxygens_on_one_Si": 12, "O_O_bonds": 0}, "structure_from_the_learned_potentials": {"cell_angstrom": [10.5, 10.5, 29.0], "elements": "Si O O O O Si O Si O O O O O O O O Si O O O O Si Si O Si Si Si Si O O O O O O O O O Si O O O Si Si O O O Si O Si Si Si Si O O Si O O O O O O O Si Si O O Si Si O Si O O O O O O O Hf O O O O O O Hf Hf Hf Hf Hf Hf Hf O O Hf Hf Hf Hf Hf Hf Hf Hf Hf Hf O O O O O Hf O O O Hf O O Hf O O O O O O O O O O O O O Hf O O Hf O O O O O Hf O O O O O Be O Ra O Ra O Ra Ra O O Be Be O O O Be", "tags": "0000011001100101111111111000100010000001101111100111010010010100111111102211121211121211122221211111122122122111212211122212221222112222111221121111111111111111", "positions_angstrom": [[9.438, 1.567, 7.456], [3.667, 6.087, 7.616], [10.252, 8.343, 5.836], [7.912, 2.169, 7.609], [0.241, 3.894, 8.737], [9.964, 9.181, 12.01], [7.351, 1.926, 11.36], [0.986, 3.529, 7.364], [6.335, 0.138, 7.37], [6.877, 6.046, 11.811], [5.205, 0.159, 11.25], [3.45, 8.221, 9.139], [4.907, 9.695, 5.479], [1.161, 2.046, 11.059], [9.073, 8.654, 8.335], [3.489, 3.008, 13.876], [1.724, 5.284, 12.06], [9.006, 4.035, 10.665], [4.903, 2.709, 11.576], [3.137, 4.569, 11.701], [5.988, 9.58, 13.465], [6.228, 7.051, 10.73], [8.396, 3.066, 11.825], [0.796, 8.958, 12.893], [10.102, 4.918, 9.802], [6.342, 1.71, 7.726], [2.511, 9.424, 8.549], [1.383, 8.343, 6.039], [10.068, 0.023, 11.093], [2.467, 2.821, 7.486], [5.47, 8.047, 7.419], [5.261, 2.635, 6.91], [7.762, 3.975, 13.023], [9.355, 0.16, 6.675], [1.267, 4.969, 6.69], [10.402, 2.577, 6.6], [9.43, 6.233, 9.076], [3.481, 10.419, 5.89], [10.253, 1.352, 8.85], [1.8, 10.333, 9.672], [5.364, 6.38, 9.531], [2.72, 5.62, 6.369], [7.475, 1.26, 16.117], [0.791, 5.473, 10.759], [5.844, 1.819, 9.267], [5.222, 8.035, 11.461], [4.158, 3.682, 12.589], [7.583, 8.795, 6.09], [6.082, 9.27, 6.555], [5.825, 1.605, 10.852], [4.923, 9.389, 12.261], [8.963, 7.686, 9.596], [2.229, 6.995, 5.605], [1.275, 1.581, 13.766], [9.071, 9.065, 6.746], [2.196, 9.582, 5.32], [0.93, 4.081, 12.931], [1.453, 8.596, 7.645], [3.56, 4.339, 5.702], [7.425, 7.841, 10.029], [3.37, 10.364, 7.531], [9.85, 7.997, 10.903], [4.518, 7.212, 8.428], [3.714, 2.834, 6.389], [9.564, 2.301, 12.64], [2.02, 6.61, 12.91], [0.676, 2.453, 12.568], [6.762, 5.248, 13.209], [8.792, 2.233, 16.141], [0.579, 0.812, 10.13], [5.972, 1.877, 16.132], [3.457, 1.497, 5.46], [0.348, 9.834, 21.653], [3.852, 2.06, 21.861], [8.785, 7.207, 16.225], [7.721, 0.05, 15.1], [5.674, 0.727, 19.599], [7.351, 0.587, 23.242], [5.621, 5.947, 19.808], [7.346, 9.833, 21.655], [3.992, 3.538, 17.93], [7.264, 6.068, 17.907], [2.1, 3.735, 19.849], [5.598, 6.994, 23.673], [7.33, 4.796, 19.522], [3.85, 0.586, 23.241], [9.145, 2.153, 18.297], [7.381, 10.027, 19.563], [2.065, 7.677, 17.962], [2.099, 8.425, 22.138], [9.099, 3.178, 22.157], [9.097, 4.552, 23.627], [2.1, 1.737, 23.677], [9.047, 7.41, 18.225], [5.599, 8.424, 22.137], [0.354, 10.091, 19.525], [2.08, 2.19, 18.068], [5.551, 2.188, 18.174], [5.617, 7.417, 18.351], [3.985, 4.718, 19.579], [3.844, 10.141, 19.543], [7.348, 5.844, 23.252], [3.848, 5.844, 23.252], [5.588, 8.723, 20.032], [9.098, 6.993, 23.673], [5.597, 9.798, 23.604], [5.694, 7.358, 16.291], [2.097, 4.552, 23.626], [5.6, 3.176, 22.158], [2.09, 0.783, 19.707], [9.053, 5.942, 19.691], [2.07, 8.7, 19.906], [0.348, 5.843, 23.251], [2.291, 7.771, 16.049], [3.847, 4.584, 21.672], [0.35, 0.587, 23.241], [9.087, 0.726, 19.756], [3.819, 0.986, 17.899], [7.33, 8.605, 18.165], [0.348, 4.585, 21.671], [5.598, 4.552, 23.626], [7.349, 4.586, 21.671], [3.954, 8.799, 18.039], [0.349, 2.062, 21.862], [9.102, 9.797, 23.606], [2.098, 6.993, 23.671], [5.565, 3.411, 19.992], [3.849, 7.308, 21.856], [0.348, 7.307, 21.854], [9.099, 8.423, 22.138], [8.729, 9.339, 13.027], [9.133, 3.425, 20.0], [2.101, 3.176, 22.158], [9.1, 1.736, 23.679], [7.348, 7.307, 21.855], [7.351, 2.062, 21.863], [0.224, 3.507, 17.95], [7.35, 3.31, 18.15], [0.22, 4.743, 19.548], [5.602, 1.736, 23.68], [2.1, 9.799, 23.606], [3.546, 6.244, 18.316], [9.13, 8.697, 19.993], [3.844, 9.832, 21.653], [7.201, 6.827, 15.926], [7.548, 0.737, 17.719], [3.761, 5.454, 15.6], [3.451, 9.15, 12.916], [9.74, 4.724, 15.388], [7.191, 5.907, 14.598], [4.374, 9.829, 15.588], [10.469, 9.952, 15.327], [0.635, 6.217, 18.224], [0.215, 8.786, 17.923], [2.358, 2.292, 14.622], [7.474, 9.82, 13.746], [0.352, 0.964, 17.896], [5.22, 4.73, 13.298], [2.156, 2.331, 16.11], [2.152, 8.206, 12.844]]}, "structure_after_r2SCAN": {"cell_angstrom": [10.5, 10.5, 29.0], "elements": "Si O O O O Si O Si O O O O O O O O Si O O O O Si Si O Si Si Si Si O O O O O O O O O Si O O O Si Si O O O Si O Si Si Si Si O O Si O O O O O O O Si Si O O Si Si O Si O O O O O O O Hf O O O O O O Hf Hf Hf Hf Hf Hf Hf O O Hf Hf Hf Hf Hf Hf Hf Hf Hf Hf O O O O O Hf O O O Hf O O Hf O O O O O O O O O O O O O Hf O O Hf O O O O O Hf O O O O O Be O Ra O Ra O Ra Ra O O Be Be O O O Be", "tags": "0000011001100101111111111000100010000001101111100111010010010100111111102211121211121211122221211111122122122111212211122212221222112222111221121111111111111111", "positions_angstrom": [[9.438, 1.567, 7.456], [3.667, 6.087, 7.616], [10.252, 8.343, 5.836], [7.912, 2.169, 7.609], [0.241, 3.894, 8.737], [9.896, 9.22, 11.985], [7.363, 2.003, 11.378], [0.986, 3.529, 7.364], [6.335, 0.138, 7.37], [6.955, 6.175, 11.801], [5.168, 0.254, 11.192], [3.45, 8.221, 9.139], [4.907, 9.695, 5.479], [1.168, 2.05, 11.056], [9.073, 8.654, 8.335], [3.531, 3.181, 13.821], [1.765, 5.366, 11.985], [9.045, 4.083, 10.691], [4.95, 2.824, 11.552], [3.184, 4.684, 11.612], [5.938, 9.696, 13.386], [6.227, 7.096, 10.701], [8.407, 3.141, 11.861], [0.737, 9.006, 12.846], [10.124, 4.94, 9.794], [6.342, 1.71, 7.726], [2.511, 9.424, 8.549], [1.383, 8.343, 6.039], [10.031, 0.042, 11.047], [2.467, 2.821, 7.486], [5.47, 8.047, 7.419], [5.261, 2.635, 6.91], [7.776, 4.1, 13.024], [9.355, 0.16, 6.675], [1.267, 4.969, 6.69], [10.402, 2.577, 6.6], [9.43, 6.233, 9.076], [3.481, 10.419, 5.89], [10.253, 1.352, 8.85], [1.802, 10.338, 9.67], [5.348, 6.374, 9.54], [2.72, 5.62, 6.369], [7.434, 1.687, 15.865], [0.836, 5.549, 10.684], [5.867, 1.871, 9.26], [5.226, 8.105, 11.4], [4.207, 3.828, 12.538], [7.583, 8.795, 6.09], [6.082, 9.27, 6.555], [5.84, 1.688, 10.847], [4.9, 9.461, 12.181], [8.936, 7.68, 9.582], [2.229, 6.995, 5.605], [1.354, 1.771, 13.793], [9.071, 9.065, 6.746], [2.196, 9.582, 5.32], [0.969, 4.166, 12.847], [1.453, 8.596, 7.645], [3.56, 4.339, 5.702], [7.384, 7.869, 9.926], [3.37, 10.364, 7.531], [9.767, 7.999, 10.92], [4.518, 7.212, 8.428], [3.714, 2.834, 6.389], [9.592, 2.372, 12.648], [2.021, 6.69, 12.864], [0.7, 2.536, 12.546], [6.786, 5.388, 13.208], [8.685, 2.734, 15.879], [0.58, 0.82, 10.128], [5.912, 2.272, 15.917], [3.457, 1.497, 5.46], [0.234, 10.495, 21.385], [3.739, 2.721, 21.593], [8.737, 7.72, 16.024], [7.634, 0.49, 14.833], [5.566, 1.334, 19.227], [7.237, 1.248, 22.974], [5.529, 6.56, 19.518], [7.233, 10.494, 21.387], [3.932, 4.203, 17.64], [7.154, 6.557, 17.569], [1.982, 4.358, 19.555], [5.485, 7.655, 23.405], [7.205, 5.359, 19.223], [3.737, 1.247, 22.972], [9.024, 2.726, 18.024], [7.289, 10.604, 19.279], [1.977, 8.305, 17.717], [1.985, 9.086, 21.87], [8.986, 3.839, 21.889], [8.984, 5.213, 23.359], [1.987, 2.398, 23.409], [8.994, 7.99, 17.972], [5.486, 9.085, 21.869], [0.258, 10.744, 19.272], [1.931, 2.88, 17.814], [5.392, 2.796, 17.842], [5.484, 8.015, 18.056], [3.884, 5.35, 19.303], [3.723, 10.784, 19.259], [7.235, 6.505, 22.984], [3.735, 6.506, 22.983], [5.466, 9.366, 19.768], [8.985, 7.654, 23.405], [5.484, 10.46, 23.336], [5.622, 7.841, 16.058], [1.983, 5.213, 23.358], [5.487, 3.837, 21.89], [1.985, 1.436, 19.489], [8.898, 6.545, 19.431], [1.984, 9.35, 19.654], [0.235, 6.504, 22.982], [2.121, 8.436, 15.811], [3.734, 5.245, 21.404], [0.236, 1.248, 22.973], [8.994, 1.354, 19.53], [3.607, 1.638, 17.584], [7.237, 9.118, 17.951], [0.234, 5.246, 21.403], [5.485, 5.213, 23.358], [7.236, 5.247, 21.403], [3.854, 9.431, 17.764], [0.236, 2.723, 21.594], [8.988, 10.458, 23.338], [1.984, 7.654, 23.403], [5.439, 4.027, 19.734], [3.736, 7.969, 21.588], [0.235, 7.968, 21.586], [8.986, 9.084, 21.87], [8.654, 9.436, 12.974], [8.987, 4.043, 19.748], [1.988, 3.837, 21.889], [8.987, 2.397, 23.411], [7.235, 7.968, 21.587], [7.238, 2.723, 21.595], [0.018, 4.158, 17.704], [7.211, 3.817, 17.898], [0.074, 5.367, 19.298], [5.488, 2.398, 23.412], [1.987, 10.46, 23.338], [3.43, 6.871, 18.061], [9.03, 9.328, 19.746], [3.731, 10.494, 21.385], [7.145, 7.148, 15.896], [7.609, 1.171, 17.448], [3.714, 6.014, 15.314], [3.41, 9.222, 12.786], [9.769, 5.134, 15.162], [7.149, 6.1, 14.584], [4.194, 10.404, 15.279], [10.338, 10.252, 15.148], [0.54, 6.864, 18.059], [0.118, 9.401, 17.709], [2.249, 2.813, 14.544], [7.407, 10.015, 13.65], [0.286, 1.602, 17.64], [5.237, 4.91, 13.217], [1.894, 3.364, 15.898], [2.107, 8.308, 12.793]]}, "run_times": ["melt and quench of 2 cells with the learned potential PET-MAD, 64 runs (160 atoms): 2,158 to 6,108 s each on 4 vCPUs (AMD EPYC, Intel Xeon).", "r²SCAN relaxation, 128 runs (160 atoms): 242 to 1,417 s each on 16 vCPUs (AMD EPYC, Intel Xeon).", "HSE06 single point, 4 runs (160 atoms): 644 to 973 s each on 16 vCPUs (AMD EPYC, Intel Xeon)."]}